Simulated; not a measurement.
{"formula": "Ho", "space_group": "P6_3/mmc", "property": "relaxed structure and ground state", "method": {"name": "rev-vdW-DF2", "program": "VASP 6.6.1", "in_general": "The crystal is relaxed with density functional theory in VASP, a plane-wave PAW code, using rev-vdW-DF2, a nonlocal van der Waals functional, with spin. DFT starts from a learned potential's guess (PET-MAD or PET-OMat) where that lies near the starting structure, and from the starting structure too where the guess goes far. A few collinear magnetic orders are tried wherever a moment survives, and the relaxation keeps the starting symmetry unless such an order lowers it. All this is at 0 K, for perfectly ordered crystals, without zero-point energy, spin–orbit coupling or a Hubbard U. VASP gives the energies, forces and stresses, and our own optimiser moves the atoms and the cell, with the stress corrected for the finite cutoff.", "caveats": ["Holding 4f in the core can leave false steps in formation energy against La and Lu, which keep it in the valence. We haven't measured them in rev-vdW-DF2. A frozen 4f shell overstates the lanthanides' contraction. In our r²SCAN tests against measured cells, insulators' volumes were typically 2% too large with Pr or Nd and 1 to 2% too small with Dy to Tm, against 0.5% too large with Y, La or Lu.", "Our PAW files hold the 4f electrons of Ho in the core, as those of a trivalent ion, so its 4f moments and levels are left out unless a method treats that shell by name."]}, "notes": ["Ho is calculated as trivalent, with its 4f electrons held in the core, so their moment and levels are left out.", "Holding 4f in the core can leave false steps in formation energy against La and Lu, which keep it in the valence. We haven't measured them in rev-vdW-DF2. A frozen 4f shell overstates the lanthanides' contraction. In our r²SCAN tests against measured cells, insulators' volumes were typically 2% too large with Pr or Nd and 1 to 2% too small with Dy to Tm, against 0.5% too large with Y, La or Lu."], "structure": {"cell": {"a": 3.548, "c": 5.52}, "sites": [["Ho", "2c", "1/3", "2/3", 0.25]], "relaxed_in": "rev-vdW-DF2", "starting_structure": "a measured one from the Crystallography Open Database", "before_relaxation": {"space_group": "P6_3/mmc", "cell": {"a": 3.577, "c": 5.616}, "sites": [["Ho", "2c", "1/3", "2/3", 0.25]]}}, "values": {"volume_Å3_per_atom": 30.08, "density_g_per_cm3": 9.1, "formation_energy_eV_per_atom": 0.0, "band_gap_eV": 0.0, "magnetic_order_without_4f_moments": "none"}, "measured": ["Measured at an unlisted temperature: a = 3.577 Å and c = 5.616 Å (Spedding et al., Acta Crystallographica, 1956; COD 9010994). The relaxed volume is 3.3% smaller."], "notes_on_the_results": {"notes": ["Relaxed Ho: space group P6_3/mmc, 2 atoms in the primitive cell, 30.08 Å³ per atom, 9.10 g/cm³", "Neighbours: Ho has 12 Ho (6 at 3.44 and 6 at 3.55 Å) [anticuboctahedron].", "Formation energy: 0.000 eV per atom, from hcp Ho (space group P6_3/mmc).", "Magnetism: no moments. No lower state came from starting with parallel or opposed spins. Ho's 4f moment is left out, since its 4f electrons are held in the core.", "Band gap (rev-vdW-DF2): none, so it is a metal. The density of states at the Fermi level, averaged over about 0.1 eV, is 1.77 per eV per atom."]}, "run_times": {"this_calculation": ["VASP, rev-vdW-DF2 single point, 7 runs (light settings): from 10 s (2 atoms, 847 k-points) to 53 s (4 atoms, 378 k-points, spin-polarised) on 16 vCPUs, summing to 3.2 min.", "The learned potential PET-OMat, finite-difference Hessian to precondition DFT's relaxation, 2 runs (2 atoms): 8 s each on 4 vCPUs (AMD EPYC).", "VASP, rev-vdW-DF2 relaxation, 2 runs (2 atoms): 37 s (847 k-points, 3 steps) and 80 s (2,250 k-points, 4 steps) on 16 vCPUs (AMD EPYC).", "VASP, rev-vdW-DF2 single point with band energies (2 atoms, 847 k-points, bands at 174 k-points): 24 s on 16 vCPUs (AMD EPYC).", "Together these used 90 vCPU-minutes."]}}